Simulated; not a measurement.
{"material": "P6₃/mmc RhTe(10-10) on Pnma Pd₃B(010)", "family": "joints between two conductors", "design": {"substrate": "Pd3B", "film": "RhTe", "fit": 1}, "method": "One abrupt interface between two stoichiometric slabs in vacuum, at 0 K, with the film strained to the substrate. Indices are on the axes of each space group's standard setting. Each crystal was relaxed beforehand in r²SCAN+rVV10 in VASP. The learned potential PET-MAD ranked its faces and endings, and with D3 chose the arrangement, and but for magnetic metals and some other magnets set the film's thinning and inner displacements and each slab's far face, which DFT holds as they are. r²SCAN+rVV10 in our DFT code (PAW, 480 eV, dipole correction) relaxed up to 6 Å on each side of the interface, and the same atoms of each slab alone, for up to three pairs of endings. The values are those of the pair with the highest work of separation less the cost of its two cuts, which is the potential's less what the bare slabs gain in DFT.", "check_against_measurements": {"summary": "The works were compared with published values for 30 pairs. The 6 pairs of solid elements, whose values rest on estimated surface energies, were 0.27 J/m² off (root mean square), but the 24 of a metal on a carbide, nitride or boride, mostly measured as liquid drops and then raised by 28% (the median by which the solid metals' calculated surface energies exceed their liquids' measured surface tensions), were 1.3 J/m² too high on average, and their differences hardly beat predicting none (1.15 against 1.26 J/m²). The work functions of 41 faces, nearly all of elements, were 0.31 eV off, and 0.11 eV too low on average. Works between other compounds, and the distance, are unchecked. About a fifth of the library was added after this comparison: most of its magnets, ordered alloys and semimetals, every crystal of over 24 atoms, and those with Pr, Nd or a noble gas.", "properties": {"work of separation": {"bar": "missed, with an error in a change of 1.18 J/m², against a bar of 0.45 and 1.44 for predicting no change", "least_change_taken_as_resolved": "1.45 J/m²"}, "contact potential": {"bar": "missed, with an error in a change of 0.41 eV, against a bar of 0.30 and 0.82 for predicting no change", "least_change_taken_as_resolved": "0.45 eV"}}}, "warnings": ["Nothing tests how far the two crystals would react in time, or whether this interface could be grown. Other faces, endings or oxygen contents can give very different values."], "substrate": {"formula": "Pd3B", "space_group": "Pnma", "lattice_lengths_A": [5.474, 7.608, 4.852], "face": "(010)", "cells_in_the_ending": 1, "outer_planes_before_relaxing": "Pd₂, Pd₂B₂ at 1.4 Å, Pd₂ at 2.7 Å", "on_the_relaxed_bare_face": "each element's outermost atom lies at a depth of 0.0 Å for Pd and 1.3 Å for B", "bare_work_function_eV": 4.4}, "film": {"formula": "RhTe", "space_group": "P6_3/mmc", "lattice_lengths_A": [4.006, 4.006, 5.693], "face": "(10-10)", "cells_in_the_ending": 1, "outer_planes_before_relaxing": "Te, Rh₂ at 1.2 Å, Te at 2.3 Å", "on_the_relaxed_bare_face": "each element's outermost atom lies at a depth of 0.0 Å for Te and 1.3 Å for Rh", "note": "The lattice lengths are the unstrained crystal's, and the bare levels the strained film's.", "bare_work_function_eV": 4.78}, "fit": "5 cells of RhTe(10-10) on 4 of Pd₃B(010), with [0001] along [100], in 106.2 Å² and 208 atoms; the film is strained by −3.1% and −3.9% in the plane and +4.1% along its normal", "values": {"work_of_separation_J_per_m2": 1.65, "shortest_distance_across_A": 2.54, "contact_potential_eV": 0.39}, "standard_errors": {}, "definitions": {"work_of_separation_J_per_m2": "The energy to part the interface into two relaxed slabs, with the film still strained.", "shortest_distance_across_A": "The shortest distance between an atom of the substrate and one of the film.", "contact_potential_eV": "The film's work function less the substrate's, on the bare faces that join."}, "search": ["the learned potential PET-MAD, with D3's dispersion, relaxed 32 placings, and has a work of separation of 1.72 J/m² for this one", "Pd₃B ends, before relaxing and in one cell of its face, in Pd₂, Pd₂B₂ at 1.4 Å, Pd₂ at 2.7 Å", "RhTe ends, before relaxing and in one cell of its face, in Te, Rh₂ at 1.2 Å, Te at 2.3 Å"], "other_endings": [], "bonding": "shortest distance across 2.54 Å (Te–Pd, the film's atom first); contacts within 1.17 times their covalent radii and 0.7 Å of both atoms' shortest: Te–Pd 14.1 per nm² at 2.54–3.18 Å, Rh–Pd 5.6 per nm² at 2.83–3.11 Å", "structure": {"cell_A": [[0.0, 5.474, 0.0], [-19.407, 0.0, 0.0], [0.0, 0.0, 43.2]], "symbols": "Pd Pd Pd Pd B B Pd Pd Pd Pd Pd Pd B B Pd Pd Pd Pd Pd Pd B B Pd Pd Pd Pd Pd Pd B B Pd Pd Pd Pd Pd Pd B B Pd Pd Pd Pd Pd Pd B B Pd Pd Pd Pd Pd Pd B B Pd Pd Pd Pd Pd Pd B B Pd Pd Pd Pd Pd Pd B B Pd Pd Pd Pd Pd Pd B B Pd Pd Pd Pd Pd Pd B B Pd Pd Pd Pd Pd Pd B B Pd Pd Pd Pd Pd Pd B B Pd Pd Pd Pd Pd Pd B B Pd Pd Pd Pd Pd Pd B B Pd Pd Pd Pd Pd Pd B B Pd Pd Te Rh Rh Te Te Rh Rh Te Te Rh Rh Te Te Rh Rh Te Te Rh Rh Te Te Rh Rh Te Te Rh Rh Te Te Rh Rh Te Te Rh Rh Te Te Rh Rh Te Te Rh Rh Te Te Rh Rh Te Te Rh Rh Te Te Rh Rh Te Te Rh Rh Te Te Rh Rh Te Te Rh Rh Te Te Rh Rh Te Te Rh Rh Te Te Rh Rh Te", "substrate_atoms": 128, "positions_from_the_learned_potential_A": [[-12.98, 4.43, 7.15], [-13.72, 1.69, 7.15], [-10.51, 5.22, 8.38], [-11.33, 2.49, 8.38], [-14.23, 3.32, 8.46], [-12.46, 0.59, 8.45], [-13.69, 1.75, 9.82], [-13.0, 4.48, 9.83], [-10.57, 3.69, 10.85], [-11.27, 0.95, 10.85], [-13.79, 0.21, 12.22], [-12.89, 2.94, 12.22], [-10.02, 2.13, 12.22], [-11.81, 4.86, 12.22], [-11.28, 0.98, 13.58], [-10.55, 3.72, 13.58], [-12.98, 4.49, 14.67], [-13.71, 1.75, 14.67], [-10.47, 5.27, 16.03], [-11.37, 2.53, 16.03], [-14.24, 3.35, 16.03], [-12.44, 0.61, 16.03], [-13.68, 1.8, 17.41], [-12.97, 4.52, 17.4], [-10.55, 3.72, 18.45], [-11.26, 0.98, 18.45], [-13.74, 0.23, 19.86], [-12.84, 2.95, 19.98], [-9.97, 2.09, 19.7], [-11.81, 4.84, 19.76], [-11.11, 0.87, 21.16], [-10.37, 3.71, 21.15], [-8.12, 4.43, 7.15], [-8.87, 1.69, 7.15], [-5.66, 5.22, 8.38], [-6.48, 2.49, 8.38], [-9.38, 3.32, 8.46], [-7.61, 0.59, 8.45], [-8.84, 1.75, 9.82], [-8.15, 4.48, 9.83], [-5.72, 3.69, 10.85], [-6.41, 0.95, 10.85], [-8.94, 0.21, 12.22], [-8.04, 2.94, 12.22], [-5.17, 2.13, 12.22], [-6.96, 4.86, 12.22], [-6.43, 0.98, 13.58], [-5.7, 3.72, 13.58], [-8.12, 4.49, 14.67], [-8.86, 1.75, 14.67], [-5.61, 5.27, 16.03], [-6.52, 2.53, 16.03], [-9.39, 3.35, 16.03], [-7.59, 0.61, 16.03], [-8.85, 1.78, 17.39], [-8.13, 4.5, 17.38], [-5.71, 3.74, 18.45], [-6.43, 0.99, 18.44], [-8.87, 0.18, 19.8], [-8.02, 2.93, 19.88], [-5.21, 2.15, 19.72], [-6.92, 4.89, 19.8], [-6.37, 0.96, 21.19], [-5.72, 3.75, 21.2], [-3.27, 4.43, 7.15], [-4.02, 1.69, 7.15], [-0.8, 5.22, 8.38], [-1.63, 2.49, 8.38], [-4.53, 3.32, 8.46], [-2.76, 0.59, 8.45], [-3.99, 1.75, 9.82], [-3.29, 4.48, 9.83], [-0.87, 3.69, 10.85], [-1.56, 0.95, 10.85], [-4.09, 0.21, 12.22], [-3.19, 2.94, 12.22], [-0.31, 2.13, 12.22], [-2.11, 4.86, 12.22], [-1.58, 0.98, 13.58], [-0.85, 3.72, 13.58], [-3.27, 4.49, 14.67], [-4.01, 1.75, 14.67], [-0.76, 5.27, 16.03], [-1.66, 2.53, 16.03], [-4.54, 3.35, 16.03], [-2.74, 0.61, 16.03], [-4.0, 1.79, 17.39], [-3.29, 4.53, 17.39], [-0.89, 3.76, 18.46], [-1.6, 1.03, 18.45], [-4.11, 0.23, 19.85], [-3.27, 2.98, 19.9], [-0.36, 2.19, 19.76], [-2.16, 4.91, 19.76], [-1.69, 1.02, 21.17], [-0.91, 3.83, 21.16], [-17.83, 4.43, 7.15], [-18.58, 1.69, 7.15], [-15.36, 5.22, 8.38], [-16.18, 2.49, 8.38], [-19.08, 3.32, 8.46], [-17.31, 0.59, 8.45], [-18.54, 1.75, 9.82], [-17.85, 4.48, 9.83], [-15.42, 3.69, 10.85], [-16.12, 0.95, 10.85], [-18.64, 0.21, 12.22], [-17.74, 2.94, 12.22], [-14.87, 2.13, 12.22], [-16.67, 4.86, 12.22], [-16.13, 0.98, 13.58], [-15.4, 3.72, 13.58], [-17.83, 4.49, 14.67], [-18.56, 1.75, 14.67], [-15.32, 5.27, 16.03], [-16.22, 2.53, 16.03], [-19.09, 3.35, 16.03], [-17.3, 0.61, 16.03], [-18.56, 1.8, 17.39], [-17.85, 4.53, 17.4], [-15.4, 3.75, 18.41], [-16.12, 1.01, 18.4], [-18.69, 0.29, 19.87], [-17.8, 3.0, 19.85], [-14.81, 2.15, 19.69], [-16.76, 4.88, 19.67], [-16.16, 1.01, 21.03], [-15.36, 3.79, 21.06], [-17.64, 5.11, 36.05], [-0.18, 3.77, 34.71], [-0.17, 0.97, 34.72], [-2.12, 2.37, 33.63], [-0.18, 5.11, 32.45], [-2.12, 3.74, 31.24], [-2.12, 1.01, 31.24], [-0.18, 2.37, 29.98], [-17.64, 5.11, 28.87], [-0.21, 3.73, 27.65], [-0.2, 0.99, 27.63], [-2.15, 2.35, 26.36], [-0.22, 5.07, 25.31], [-17.65, 3.69, 24.26], [-17.62, 0.94, 24.21], [-0.09, 2.2, 22.98], [-2.12, 5.11, 36.05], [-4.06, 3.77, 34.71], [-4.05, 0.97, 34.72], [-6.0, 2.37, 33.63], [-4.06, 5.11, 32.45], [-6.0, 3.74, 31.24], [-6.0, 1.01, 31.24], [-4.06, 2.37, 29.98], [-2.12, 5.11, 28.87], [-4.07, 3.73, 27.61], [-4.09, 0.98, 27.58], [-6.01, 2.38, 26.29], [-4.09, 5.05, 25.18], [-2.06, 3.68, 24.05], [-2.12, 0.94, 24.09], [-3.91, 2.33, 22.66], [-6.0, 5.11, 36.05], [-7.94, 3.77, 34.71], [-7.93, 0.97, 34.72], [-9.88, 2.37, 33.63], [-7.94, 5.11, 32.45], [-9.88, 3.74, 31.24], [-9.88, 1.01, 31.24], [-7.94, 2.37, 29.98], [-6.0, 5.11, 28.87], [-7.93, 3.76, 27.61], [-7.94, 1.01, 27.55], [-9.86, 2.42, 26.3], [-7.94, 5.23, 25.12], [-6.06, 3.75, 24.01], [-5.92, 1.04, 23.95], [-7.99, 2.51, 22.65], [-9.88, 5.11, 36.05], [-11.82, 3.77, 34.71], [-11.82, 0.97, 34.72], [-13.76, 2.37, 33.63], [-11.82, 5.11, 32.45], [-13.77, 3.74, 31.24], [-13.76, 1.01, 31.24], [-11.82, 2.37, 29.98], [-9.88, 5.11, 28.87], [-11.8, 3.76, 27.62], [-11.78, 1.02, 27.61], [-13.74, 2.4, 26.46], [-11.77, 5.17, 25.26], [-9.9, 3.82, 24.02], [-9.96, 1.1, 23.92], [-11.99, 2.58, 22.86], [-13.76, 5.11, 36.05], [-15.7, 3.77, 34.71], [-15.7, 0.97, 34.72], [-17.64, 2.37, 33.63], [-15.7, 5.11, 32.45], [-17.65, 3.74, 31.24], [-17.64, 1.01, 31.24], [-15.7, 2.37, 29.98], [-13.76, 5.11, 28.87], [-15.72, 3.74, 27.66], [-15.68, 1.01, 27.65], [-17.66, 2.35, 26.48], [-15.7, 5.12, 25.36], [-13.81, 3.81, 24.2], [-13.74, 1.06, 24.21], [-15.72, 2.37, 23.14]], "relaxed_positions_A": [[-12.98, 4.43, 7.15], [-13.72, 1.69, 7.15], [-10.51, 5.22, 8.38], [-11.33, 2.49, 8.38], [-14.23, 3.32, 8.46], [-12.46, 0.59, 8.45], [-13.69, 1.75, 9.82], [-13.0, 4.48, 9.83], [-10.57, 3.69, 10.85], [-11.27, 0.95, 10.85], [-13.79, 0.21, 12.22], [-12.89, 2.94, 12.22], [-10.02, 2.13, 12.22], [-11.81, 4.86, 12.22], [-11.28, 0.98, 13.58], [-10.55, 3.72, 13.58], [-12.98, 4.49, 14.67], [-13.71, 1.75, 14.67], [-10.47, 5.27, 16.03], [-11.37, 2.53, 16.03], [-14.24, 3.35, 16.03], [-12.44, 0.61, 16.03], [-13.69, 1.77, 17.4], [-12.96, 4.49, 17.39], [-10.53, 3.71, 18.45], [-11.27, 0.97, 18.46], [-13.74, 0.19, 19.82], [-12.85, 2.91, 19.9], [-9.97, 2.07, 19.71], [-11.81, 4.81, 19.76], [-11.12, 0.85, 21.15], [-10.4, 3.69, 21.15], [-8.12, 4.43, 7.15], [-8.87, 1.69, 7.15], [-5.66, 5.22, 8.38], [-6.48, 2.49, 8.38], [-9.38, 3.32, 8.46], [-7.61, 0.59, 8.45], [-8.84, 1.75, 9.82], [-8.15, 4.48, 9.83], [-5.72, 3.69, 10.85], [-6.41, 0.95, 10.85], [-8.94, 0.21, 12.22], [-8.04, 2.94, 12.22], [-5.17, 2.13, 12.22], [-6.96, 4.86, 12.22], [-6.43, 0.98, 13.58], [-5.7, 3.72, 13.58], [-8.12, 4.49, 14.67], [-8.86, 1.75, 14.67], [-5.61, 5.27, 16.03], [-6.52, 2.53, 16.03], [-9.39, 3.35, 16.03], [-7.59, 0.61, 16.03], [-8.85, 1.76, 17.39], [-8.12, 4.48, 17.38], [-5.71, 3.73, 18.46], [-6.44, 0.98, 18.46], [-8.88, 0.16, 19.79], [-8.02, 2.91, 19.88], [-5.2, 2.12, 19.72], [-6.93, 4.85, 19.8], [-6.37, 0.9, 21.21], [-5.69, 3.71, 21.21], [-3.27, 4.43, 7.15], [-4.02, 1.69, 7.15], [-0.8, 5.22, 8.38], [-1.63, 2.49, 8.38], [-4.53, 3.32, 8.46], [-2.76, 0.59, 8.45], [-3.99, 1.75, 9.82], [-3.29, 4.48, 9.83], [-0.87, 3.69, 10.85], [-1.56, 0.95, 10.85], [-4.09, 0.21, 12.22], [-3.19, 2.94, 12.22], [-0.31, 2.13, 12.22], [-2.11, 4.86, 12.22], [-1.58, 0.98, 13.58], [-0.85, 3.72, 13.58], [-3.27, 4.49, 14.67], [-4.01, 1.75, 14.67], [-0.76, 5.27, 16.03], [-1.66, 2.53, 16.03], [-4.54, 3.35, 16.03], [-2.74, 0.61, 16.03], [-4.01, 1.77, 17.39], [-3.28, 4.51, 17.39], [-0.88, 3.74, 18.46], [-1.61, 1.01, 18.48], [-4.11, 0.2, 19.83], [-3.25, 2.95, 19.88], [-0.35, 2.16, 19.76], [-2.17, 4.87, 19.75], [-1.69, 0.97, 21.19], [-0.89, 3.79, 21.15], [-17.83, 4.43, 7.15], [-18.58, 1.69, 7.15], [-15.36, 5.22, 8.38], [-16.18, 2.49, 8.38], [-19.08, 3.32, 8.46], [-17.31, 0.59, 8.45], [-18.54, 1.75, 9.82], [-17.85, 4.48, 9.83], [-15.42, 3.69, 10.85], [-16.12, 0.95, 10.85], [-18.64, 0.21, 12.22], [-17.74, 2.94, 12.22], [-14.87, 2.13, 12.22], [-16.67, 4.86, 12.22], [-16.13, 0.98, 13.58], [-15.4, 3.72, 13.58], [-17.83, 4.49, 14.67], [-18.56, 1.75, 14.67], [-15.32, 5.27, 16.03], [-16.22, 2.53, 16.03], [-19.09, 3.35, 16.03], [-17.3, 0.61, 16.03], [-18.58, 1.78, 17.39], [-17.84, 4.51, 17.4], [-15.39, 3.73, 18.42], [-16.14, 1.0, 18.41], [-18.7, 0.24, 19.85], [-17.78, 2.95, 19.83], [-14.83, 2.12, 19.71], [-16.76, 4.84, 19.66], [-16.15, 0.95, 21.04], [-15.34, 3.76, 21.07], [-17.64, 5.1, 36.05], [-0.17, 3.76, 34.71], [-0.17, 0.96, 34.72], [-2.11, 2.36, 33.63], [-0.17, 5.1, 32.45], [-2.12, 3.73, 31.24], [-2.11, 1.0, 31.24], [-0.17, 2.36, 29.98], [-17.64, 5.1, 28.87], [-0.2, 3.71, 27.65], [-0.19, 0.98, 27.62], [-2.15, 2.34, 26.37], [-0.22, 5.05, 25.31], [-17.65, 3.69, 24.25], [-17.63, 0.94, 24.25], [-0.1, 2.18, 22.99], [-2.11, 5.1, 36.05], [-4.06, 3.76, 34.71], [-4.05, 0.96, 34.72], [-6.0, 2.36, 33.63], [-4.06, 5.1, 32.45], [-6.0, 3.73, 31.24], [-5.99, 1.0, 31.24], [-4.05, 2.36, 29.98], [-2.11, 5.1, 28.87], [-4.06, 3.71, 27.6], [-4.08, 0.98, 27.58], [-6.0, 2.37, 26.33], [-4.09, 5.04, 25.18], [-2.08, 3.68, 24.02], [-2.12, 0.93, 24.13], [-3.92, 2.28, 22.69], [-5.99, 5.1, 36.05], [-7.94, 3.76, 34.71], [-7.93, 0.96, 34.72], [-9.88, 2.36, 33.63], [-7.94, 5.1, 32.45], [-9.88, 3.73, 31.24], [-9.87, 1.0, 31.24], [-7.94, 2.36, 29.98], [-6.0, 5.1, 28.87], [-7.93, 3.74, 27.63], [-7.94, 1.0, 27.54], [-9.85, 2.4, 26.33], [-7.93, 5.2, 25.14], [-6.07, 3.74, 24.04], [-5.94, 1.03, 24.0], [-7.98, 2.48, 22.68], [-9.87, 5.1, 36.05], [-11.82, 3.76, 34.71], [-11.81, 0.96, 34.72], [-13.76, 2.36, 33.63], [-11.82, 5.1, 32.45], [-13.76, 3.73, 31.24], [-13.76, 1.0, 31.24], [-11.82, 2.36, 29.98], [-9.88, 5.1, 28.87], [-11.8, 3.75, 27.62], [-11.79, 1.02, 27.61], [-13.73, 2.39, 26.46], [-11.77, 5.14, 25.26], [-9.88, 3.79, 24.07], [-9.94, 1.05, 23.93], [-11.94, 2.54, 22.91], [-13.76, 5.1, 36.05], [-15.7, 3.76, 34.71], [-15.69, 0.96, 34.72], [-17.64, 2.36, 33.63], [-15.7, 5.1, 32.45], [-17.64, 3.73, 31.24], [-17.64, 1.0, 31.24], [-15.7, 2.36, 29.98], [-13.76, 5.1, 28.87], [-15.71, 3.73, 27.66], [-15.67, 1.0, 27.66], [-17.65, 2.35, 26.48], [-15.69, 5.1, 25.36], [-13.8, 3.78, 24.2], [-13.74, 1.03, 24.23], [-15.72, 2.34, 23.14]], "largest_force_eV_per_A": 0.015}, "run_times": ["structure search with the learned potential PET-MAD and D3 (208 atoms): 443 s on 16 vCPUs (AMD EPYC).", "r²SCAN+rVV10 relaxation of a slab in our DFT code, 3 runs (80 to 208 atoms): 251 to 1,609 s each on 16 vCPUs (AMD EPYC, Intel Xeon).", "r²SCAN+rVV10 single point of a slab in our DFT code (208 atoms): 364 s on 60 vCPUs (Intel Xeon).", "r²SCAN+rVV10 single point of a slab in our DFT code, 2 runs (80 to 128 atoms): 253 to 345 s each on 16 vCPUs (AMD EPYC, Intel Xeon)."]}